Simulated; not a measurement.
{"formula": "AgCoIrO6", "space_group": "P-31c", "property": "electric field gradients and quadrupole couplings", "method": {"name": "r²SCAN+U (U = 2.3 eV on Co)", "program": "dft", "known_error": "These runs use the DFT code's usual PAW data, as the ground state did."}, "notes": ["The gradients are for atoms at rest. Vzz is the tensor's principal value of largest size. A coupling is the size of eQVzz/h, for the isotope's tabulated quadrupole moment Q (Stone, IAEA, INDC(NDS)-0833, 2021).", "Spin–orbit coupling is left out, which can move the gradients at and beside Ir. In our tests it moved some heavy elements' by next to nothing, and Bi's in Bi₂Se₃ by over half.", "The gradients are those of the magnetic state, whose order, uneven filling of the orbitals or slight distortion can give a site a gradient or an asymmetry that the structure's symmetry forbids. Where it makes a site's atoms differ, the largest is given. An NQR line leaves out the hyperfine field of that order, which would split it.", "The gradient at Ir depends on how its open d shell is filled, which spin–orbit coupling, left out here, can change. In our tests on four salts of Fe with nearly degenerate d orbitals, the splittings were mostly 1.6 to 3 times too large.", "The remaining notes are on the crystal's structure and ground state.", "The magnetic orders were compared without spin–orbit coupling, which is strong on Ir, and can change which is lowest.", "r²SCAN+U can choose the wrong magnetic order, or give one to a crystal that really has none."], "caution": "Some of these results are doubtful; see the notes after them.", "structure": {"cell": {"a": 4.995, "c": 9.121}, "sites": [["Ag", "2b", 0, 0, 0], ["Co", "2c", "1/3", "2/3", 0.25], ["Ir", "2d", "2/3", "1/3", 0.25], ["O", "12i", 0.0034, 0.3752, 0.1362]], "relaxed_in": "r²SCAN+U (U = 2.3 eV on Co)", "starting_structure": "a calculated one from the Alexandria database"}, "values": {"sites": {"Ag": {"Vzz_1e21_V_per_m2": 3.24, "asymmetry": 0.22}, "Co": {"Vzz_1e21_V_per_m2": 0.71, "asymmetry": 0.6, "isotope": "59Co", "quadrupole_coupling_size_MHz": 7.24, "highest_NQR_line_MHz": 1.49}, "Ir": {"Vzz_1e21_V_per_m2": -2.24, "asymmetry": 0.62, "Vzz_axis": "at right angles to c", "isotope": "191Ir", "quadrupole_coupling_size_MHz": 44.2, "highest_NQR_line_MHz": 23.5}, "O": {"Vzz_1e21_V_per_m2": -7.2, "asymmetry": 0.68, "isotope": "17O", "quadrupole_coupling_size_MHz": 4.46, "highest_NQR_line_MHz": 1.24}}}, "ground_state": {"method": "r²SCAN+U", "program": "dft", "energy_above_hull_meV_per_atom": 89, "magnetic_order": "antiferromagnetic", "kind_of_order_is_decided_in_this_method": false}, "notes_on_the_results": {"notes": ["By Löwdin's projections in the DFT code, Ir's d orbitals hold 6.54 electrons, and dxy + dx²−y² − (dxz + dyz)/2 − dz² is +0.02, with z along the axis of Vzz. These counts move charge from anions to cations, so they compare only between sites with like neighbours, and to about 0.03 electron. A positive imbalance makes Vzz more positive, but uneven p orbitals, which aren't counted, often outweigh it.", "The gradient at Ir is less sure than the known error says.", "At Ag, Co and O, a coarser mesh of k-points may change the gradient by up to a quarter, or by 0.04 × 10²¹ V/m² where it is small.", "The remaining notes are on the crystal's structure and ground state.", "The magnetic order is undecided, since the lowest states are too close to rank with confidence.", "In its magnetic order, a distortion shifts atoms by up to 0.02 Å, which is averaged out in the structure that is given.", "The crystal comes out as a metal with its U, which suits insulators: a U favours moments, and an order of charges or orbitals that would open a gap can be missed."]}, "run_times": {"this_property": ["r²SCAN+U single point with electric field gradients (36 atoms, 270 k-points, spin-polarised): 4.1 min on 16 vCPUs (Intel Xeon).", "r²SCAN+U single point with electric field gradients on a coarser k-mesh as a check (36 atoms, 144 k-points, spin-polarised): 2.0 min on 16 vCPUs (Intel Xeon).", "r²SCAN+U single point (36 atoms, 300 k-points, spin-polarised): 2.4 min on 16 vCPUs (AMD EPYC).", "Together these used 2.3 vCPU-hours."]}}